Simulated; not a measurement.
{"formula": "Rb3Y2ThS6", "space_group": "C2/m", "property": "electric field gradients and quadrupole couplings", "method": {"name": "r²SCAN+rVV10", "program": "dft", "known_error": "In our tests on 74 crystals, 83 quadrupole couplings of various elements lay typically 10% from the measured ones, and within 25% four times in five, though small ones can be far off."}, "notes": ["The gradients are for atoms at rest. Vzz is the tensor's principal value of largest size. A coupling is the size of eQVzz/h, for the isotope's tabulated quadrupole moment Q (Stone, IAEA, INDC(NDS)-0833, 2021). A site's number counts its element's sites in the structure's order.", "Spin–orbit coupling is left out, which can move the gradients at and beside Th. In our tests it moved some heavy elements' by next to nothing, and Bi's in Bi₂Se₃ by over half.", "We haven't compared a gradient at Th with measurement, so the known error doesn't cover it."], "caution": "Some of these results are doubtful; see the notes after them.", "structure": {"cell": {"a": 7.048, "b": 12.211, "c": 7.986, "beta": 107.12}, "sites": [["Rb", "2a", 0, 0, 0], ["Rb", "4g", 0, 0.3332, 0], ["Y", "4h", 0, 0.1666, 0.5], ["Th", "2d", 0, 0.5, 0.5], ["S", "4i", 0.229, 0, 0.6979], ["S", "8j", 0.2342, 0.3315, 0.6977]], "relaxed_in": "r²SCAN+rVV10", "starting_structure": "a calculated one from the Alexandria database"}, "values": {"sites": {"Rb1": {"Vzz_1e21_V_per_m2": -6.34, "asymmetry": 0.02, "Vzz_axis": "at 43° to its shortest bond (to S)", "isotope": "87Rb", "quadrupole_coupling_size_MHz": 20.5, "highest_NQR_line_MHz": 10.2}, "Rb2": {"Vzz_1e21_V_per_m2": -6.34, "asymmetry": 0.01, "Vzz_axis": "at 45° to its shortest bond (to S)", "isotope": "87Rb", "quadrupole_coupling_size_MHz": 20.5, "highest_NQR_line_MHz": 10.2}, "Y": {"Vzz_1e21_V_per_m2": 1.58, "asymmetry": 0.04}, "Th": {"Vzz_1e21_V_per_m2": 12.8, "asymmetry": 0.03, "isotope": "229Th", "quadrupole_coupling_size_MHz": 964, "highest_NQR_line_MHz": 289}, "S1": {"Vzz_1e21_V_per_m2": -1.15, "asymmetry": 0.37, "isotope": "33S", "quadrupole_coupling_size_MHz": 1.92, "highest_NQR_line_MHz": 0.982}, "S2": {"Vzz_1e21_V_per_m2": -1.17, "asymmetry": 0.38, "isotope": "33S", "quadrupole_coupling_size_MHz": 1.96, "highest_NQR_line_MHz": 1.0}}}, "ground_state": {"method": "r²SCAN+rVV10", "program": "dft", "energy_above_hull_meV_per_atom": 26, "magnetic_order": "none"}, "notes_on_the_results": {"notes": ["At Y, Th, S1 and S2, a coarser mesh of k-points may change the gradient by up to a quarter, or by 0.04 × 10²¹ V/m² where it is small.", "The remaining notes are on the crystal's structure and ground state.", "The ground state's Fermi level lies about 0.4 eV above a gap of about 2.8 eV, with 1 electron between them for every 12 atoms."]}, "run_times": {"this_property": ["r²SCAN+rVV10 single point with electric field gradients, 2 runs (12 atoms): 15 s (294 k-points) and 27 s (648 k-points) on 16 vCPUs (Intel Xeon)."]}}